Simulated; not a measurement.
{"formula": "YCrTiO6", "space_group": "Cc", "property": "band gap", "method": {"name": "HSE06, without phonons or spin–orbit coupling", "program": "dft", "known_error": "In our tests on 44 magnetic insulators of 3d metals, HSE06 missed the measured gap, mostly an edge of absorption, by 0.7 eV on average, and was usually too wide."}, "notes": ["The least direct gap is taken within one spin.", "HSE06's band edges were sought on its k-mesh, at points where the ground state's bands lie at or near their edges, and where its own levels pointed to a narrower gap. So a place that symmetry doesn't fix is usually taken from those bands, and is only rough.", "Coordinates of k are in the reciprocal axes of the conventional cell.", "The remaining notes are on the crystal's structure and ground state.", "r²SCAN+U can choose the wrong magnetic order, or give one to a crystal that really has none.", "With a U, an order of the d orbitals can distort a crystal far more than it really does."], "values": {"band_gap_eV": 2.28, "gap_type": "indirect", "valence_top_at": "near k = (0.6, 0, −0.42)", "conduction_bottom_at": "near k = (0.13, 1, −0.42)", "least_direct_gap_eV": 2.35, "least_direct_gap_at": "near k = (0.31, 1, 0.4)", "sizes_of_the_largest_moments_within_atomic_spheres_μB": {"Cr": 0.92}}, "structure": {"cell": {"a": 5.006, "b": 8.667, "c": 9.716, "beta": 90.59}, "sites": [["Y", "4a", 0, 0.0046, 0], ["Cr", "4a", 0.0048, 0.3388, 0.2613], ["Ti", "4a", 0.0106, 0.326, 0.7272], ["O", "4a", 0.1518, 0.4982, 0.1383], ["O", "4a", 0.188, 0.1897, 0.1336], ["O", "4a", 0.2091, 0.1754, 0.6366], ["O", "4a", 0.3295, 0.3168, 0.354], ["O", "4a", 0.351, 0.3166, 0.8502], ["O", "4a", 0.386, 0.0101, 0.8541]], "relaxed_in": "r²SCAN+U (U = 1 eV on Cr and 1.4 eV on Ti)", "starting_structure": "a calculated one from the Open Quantum Materials Database"}, "ground_state": {"method": "r²SCAN+U", "program": "dft", "energy_above_hull_meV_per_atom": 106, "band_gap_eV": 0.77, "magnetic_order": "ferromagnetic"}, "notes_on_the_results": {"notes": ["Both edges belong to the majority spin.", "The remaining notes are on the crystal's structure and ground state.", "The crystal's relaxation began in space group P-31c with 18 atoms in the primitive cell, and didn't keep that symmetry."]}, "run_times": {"this_property": ["HSE06 single point with band energies (18 atoms, 32 k-points, bands at 8 k-points, spin-polarised): 93 s on 16 vCPUs (AMD EPYC)."]}}